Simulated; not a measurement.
{"formula": "Ca3NiIn3Sn2", "space_group": "P-62m", "property": "electric field gradients and quadrupole couplings", "method": {"name": "r²SCAN", "program": "our DFT code", "known_error": "In our tests on 74 crystals, 83 quadrupole couplings of various elements lay typically 10% from the measured ones, and within 25% four times in five, though small ones can be far off."}, "notes": ["The gradients are for atoms at rest. Vzz is the tensor's principal value of largest size. A coupling is the size of eQVzz/h, for the isotope's tabulated quadrupole moment Q (Stone, IAEA, INDC(NDS)-0833, 2021).", "Spin–orbit coupling is left out, which can move the gradients at and beside In and Sn. In our tests it moved some heavy elements' by next to nothing, and Bi's in Bi₂Se₃ by over half.", "The gradient at Ni is less sure than the known error says. In our repeats of gradients over 0.3 × 10²¹ V/m² that passed our other checks, our DFT code's and VASP's sizes differed by over a quarter at 17 of 48 sites of Ni and 12 of 44 of Ir, against 4% of all others."], "caution": "Some of these results are doubtful; see the notes after them.", "values": {"sites": {"Ca": {"Vzz_1e21_V_per_m2": -0.85, "asymmetry": 0.17, "isotope": "43Ca", "quadrupole_coupling_size_MHz": 0.837, "highest_NQR_line_MHz": 0.179}, "Ni": {"Vzz_1e21_V_per_m2": 4.31, "asymmetry": 0.0, "isotope": "61Ni", "quadrupole_coupling_size_MHz": 16.9, "highest_NQR_line_MHz": 8.44}, "In": {"Vzz_1e21_V_per_m2": -9.39, "asymmetry": 0.05, "Vzz_axis": "along c", "isotope": "115In", "quadrupole_coupling_size_MHz": 175, "highest_NQR_line_MHz": 29.2}, "Sn": {"Vzz_1e21_V_per_m2": -22.3, "asymmetry": 0.0}}}, "structure": {"cell": {"a": 7.597, "c": 4.453}, "sites": [["Ca", "3f", 0.4001, 0, 0], ["Ni", "1a", 0, 0, 0], ["In", "3g", 0.7693, 0, 0.5], ["Sn", "2d", "1/3", "2/3", 0.5]], "relaxed_in": "r²SCAN", "starting_structure": "a guess, made by putting other elements into a known structure and scaling its cell"}, "ground_state": {"method": "r²SCAN", "program": "our DFT code", "energy_above_hull_meV_per_atom": 43, "magnetic_order": "none"}, "notes_on_the_results": {"notes": ["By Löwdin's projections, In's p orbital along the axis of Vzz holds 0.93 electrons, and the two across it 0.69 each on average. These counts move charge from anions to cations, so they compare only between sites with like neighbours, and to about 0.03 electron. In our tests such counts followed large changes of a gradient, but not always those of about 10%.", "At Ca, Ni and Sn, a coarser mesh of k-points may change the gradient by up to a quarter, or by 0.04 × 10²¹ V/m² where it is small."]}, "run_times": {"this_property": ["Our DFT code, r²SCAN single point with electric field gradients (9 atoms, 2,178 k-points): 24 s on 16 vCPUs (AMD EPYC).", "Our DFT code, r²SCAN single point with electric field gradients (9 atoms, 1,134 k-points): 54 s on 4 vCPUs (AMD EPYC).", "Our DFT code, r²SCAN single point (9 atoms, 539 k-points): 36 s on 4 vCPUs (AMD EPYC).", "Together these used 12 vCPU-minutes."]}}